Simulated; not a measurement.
{"formula": "K2PdCl4", "space_group": "P4/mmm", "property": "band gap", "method": {"name": "HSE06, without phonons or spin–orbit coupling, but for the values that name the coupling", "program": "dft", "known_error": "We have no test on such crystals, and in our tests on nine compounds of Pd, Pt or Ir without moments, none an oxide, fluoride or chloride, HSE06 missed the measured gap by 0.3 eV on average, either way."}, "notes": ["If this gap lies between the filled and the empty d levels of Pd, excitations within that shell can absorb light far below it."], "structure": {"cell": {"a": 7.002, "c": 4.008}, "sites": [["K", "2e", 0, 0.5, 0.5], ["Pd", "1a", 0, 0, 0], ["Cl", "4j", 0.2339, 0.2339, 0]], "relaxed_in": "r²SCAN+rVV10", "starting_structure": "a measured one from the Crystallography Open Database"}, "values": {"band_gap_eV": 3.09, "gap_type": "indirect", "valence_top_at": "A", "conduction_bottom_at": "M", "least_direct_gap_eV": 3.12, "least_direct_gap_at": "M", "band_gap_with_spin_orbit_eV": 3.05}, "measured": ["Measured: optical gap 1.83 eV (single crystal, 8 K, optical absorption)."], "ground_state": {"method": "r²SCAN+rVV10", "program": "dft", "energy_above_hull_meV_per_atom": 0, "band_gap_eV": 1.64, "magnetic_order": "none"}, "notes_on_the_results": {"notes": ["The gap with spin–orbit coupling is HSE06's, less the 0.04 eV that the coupling takes from the gap in r²SCAN on this structure."]}, "run_times": {"this_property": ["HSE06 single point with band energies (7 atoms, 54 k-points, bands at 5 k-points): 10 s on 16 vCPUs (AMD EPYC).", "r²SCAN single point, 2 runs (7 atoms): 5 s (48 k-points) and 7 s (192 k-points) on 4 vCPUs (AMD EPYC).", "r²SCAN single point with band energies, 3 runs (7 atoms, 48 k-points): from 7 s (bands at 17 k-points) to 10 s (bands at 54 k-points) on 4 vCPUs (AMD EPYC), summing to 24 s.", "r²SCAN+SOC single point with band energies (7 atoms, 48 k-points, with a search for the band edges over many further k-points): 7 s on 16 vCPUs (AMD EPYC).", "Together these used 6.9 vCPU-minutes.", "Of these, the runs added for a study of the band edges with spin–orbit coupling (methods run: r²SCAN, r²SCAN+SOC) used 4.3 vCPU-minutes.", "A calculation may also rest on runs that weren't added for it."]}}